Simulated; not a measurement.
{"formula": "CaInGa2", "space_group": "P4/mmm", "property": "orbital make-up of the electronic states", "method": {"name": "r²SCAN, with Löwdin's projections of the states", "program": "our DFT code", "known_error": "In our tests on 61 crystals, our DFT code and VASP agreed within 0.05 eV on a centre and 1 point on a share nine times in ten, but another choice of orbitals often changes a share by 10 to 60% of itself, and typically moves a centre by 0.1 eV, or by 0.3 for an early metal's d and 0.7 for a metal's p."}, "notes": ["Our DFT code projects the states on free atoms' orbitals, made orthogonal by Löwdin's method, and our own script averages over energy, so counts and shares are approximate.", "A shell's centre is the mean energy of the middle 80% of its filled states, over all its element's atoms, and its marks are the means around their 10% and 90% points. Its count includes its share of the bonds, so a formally empty shell has one too.", "Energies are from the Fermi level, and states are counted down to −17 eV. A shell may have gaps between its marks, so its centre is a mean and needn't be a level. Weight in a distant band can pull a mark far out, and the centre too.", "Densities of states are of both spins, and are converged to about 5%, except beside narrow peaks and in dips. Those at the Fermi level are averaged over about 0.1 eV, so beside a steep edge they take in its tail.", "The rest of the states lies in shells that aren't named, such as most elements' outer s, or in no orbital, as between the atoms. Most metals' empty p shells aren't projected on, so their neighbours' counts and shares take in part of that weight.", "The empty d shell of Ca is projected on for the shares, and not for the counts.", "The d shell of Ca is wide enough to take in part of the neighbours' states, so its weight at the Fermi level can be too high.", "These states are calculated without spin–orbit coupling, which would split In 5p."], "values": {"filled_shells": {"In 5s": {"electrons_per_atom": 1.2, "centre_eV": -5.23, "lower_mark_eV": -8.6, "upper_mark_eV": -1.8}, "In 5p": {"electrons_per_atom": 2.1, "centre_eV": -3.11, "lower_mark_eV": -7.6, "upper_mark_eV": -0.6}, "Ga 4s": {"electrons_per_atom": 1.4, "centre_eV": -5.61, "lower_mark_eV": -8.5, "upper_mark_eV": -2.0}, "Ga 4p": {"electrons_per_atom": 2.2, "centre_eV": -2.62, "lower_mark_eV": -7.0, "upper_mark_eV": -0.5}}, "states_at_the_fermi_level_per_eV_per_atom": 0.38, "mean_states_per_eV_per_atom_in_ranges_from_the_fermi_level": {"−1.5 to 0 eV": 0.47, "−0.3 to 0 eV": 0.38, "0 to 0.3 eV": 0.43, "0 to 1.5 eV": 0.43}, "shares_at_the_fermi_level_percent": {"Ga 4p": 42, "Ca 3d": 23, "In 5p": 17, "Ga 4s": 11, "In 5s": 4, "the rest": 3}, "states_at_the_fermi_level_per_eV_per_atom_of_its_element": {"Ca 3d": 0.35, "In 5s": 0.062, "In 5p": 0.26, "Ga 4s": 0.08, "Ga 4p": 0.32}}, "structure": {"cell": {"a": 4.493, "c": 4.318}, "sites": [["Ca", "1a", 0, 0, 0], ["In", "1c", 0.5, 0.5, 0], ["Ga", "2e", 0, 0.5, 0.5]], "relaxed_in": "r²SCAN", "starting_structure": "a calculated one from the Alexandria database"}, "ground_state": {"method": "r²SCAN", "program": "our DFT code", "energy_above_hull_meV_per_atom": 169, "magnetic_order": "none"}, "notes_on_the_results": {"notes": ["Within 1.5 eV of the Fermi level the density of states, per eV and atom and averaged over about 0.1 eV, is highest (0.52) at −1.15 eV. Within 1.5 eV of the Fermi level it is lowest (0.33) at +0.80 eV."]}, "run_times": {"this_property": ["Our DFT code, r²SCAN single point with density of states, 2 runs (4 atoms, 8×8×8 k-mesh, 15×15×15 k-mesh for the density of states): 34 to 36 s each on 4 vCPUs (Intel Xeon).", "Of these, the runs added for the analysis of the shells (methods run: r²SCAN) used 2.4 vCPU-minutes.", "Of these, the runs added for the analysis of the Fermi level (methods run: r²SCAN) used 2.3 vCPU-minutes.", "A calculation may also rest on runs that weren't added for it."]}}